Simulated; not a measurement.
{"property": "XPS core-level shifts at a defect", "host": "bixbyite In₂O₃", "formula": "In2O3", "space_group": "Ia-3", "defect": "Ga on a site of In next to a vacancy of In", "symbol": "Ga_In–v_In(-1)", "charge": -1, "series": ["Core-level shifts of Ga in bixbyite In₂O₃", "Core-level shifts of the host's atoms around a guest on a site of In next to a vacancy of In in bixbyite In₂O₃"], "method": "Every value is calculated by DFT, and not measured, in the plane-wave PAW program VASP 6.6.1. The cell has 160 sites, on a lattice from r²SCAN in our DFT code, with one mean-value k-point, a cutoff of 410 eV, a finer grid for the density than usual and the PAW files Ga_d_GW, In_d and O. The start is the lowest state of this charge in an earlier search of many sites, shapes and spins, in r²SCAN and HSE06. Its relaxation is in the meta-GGA r²SCAN, as a closed shell. That state's bonds, charges and core levels are used to choose at most three atoms, within 5.5 Å of the defect. On that structure, r²SCAN, the screened hybrid HSE06 and the GGA PBEsol give each one's binding energy as the difference of two total energies (ΔSCF), without and with a whole core hole. Its electron leaves the cell, the valence electrons relax, and the atoms and the other core electrons are held. The hole has no spin, and there is no spin–orbit coupling. Such an energy holds a constant of the PAW file, so only its shift is given, from a reference in the same supercell. Our own code aligns each cell with the perfect one by its far atoms' core levels, and takes out the potential of a charged defect's images, as Kumagai and Oba's point charges (Phys. Rev. B 89, 195205) in the crystal's calculated static permittivity. Bader charges are from critic2, with the smooth valence density summed in the whole density's basins, so they can differ from all-electron ones. The warm-ups start from neutral atoms' density, which in a charged cell draws a harmless warning from VASP's mixer (BRMIX).", "definitions": "A positive shift is to a higher binding energy. It's that between two peaks of one sample, with one Fermi level, in the limit of few defects. A defect that moves the Fermi level also moves all the peaks together, which isn't counted. A charged defect's own potential is counted, with no screening by free carriers or by a nearby defect of the other sign. The initial-state part is from the Kohn–Sham core level in the ground state, and the screening part is the rest, which is negative where the electrons screen the hole better than at the reference. The final state is the one that an SCF with a closed shell reached, and there are no satellites, widths or intensities. Few atoms lie beside a dilute defect, so a shift doesn't show that its peak could be seen. A small v is a vacancy.", "lab_check": "This method missed its lab check, whose mark was a mean miss of 25%. On 36 shifts of a host's atom with one or two known bonds changed, r²SCAN's mean miss was 0.63 eV, or 56% of the measured shifts' mean size (59% in HSE06 and 52% in PBEsol). Of the 34 that were measured at 0.3 eV or more, it gave 33 the right sign and 1 almost no shift, but it gave the smaller shift of Si–H in silicon the wrong sign. All are lines of O, C, Si, Ge or As, so no metal's line was checked, and none was measured at a lone defect in a bulk crystal. They are of the same bond at a surface, at an interface or in a film, where its strain, screening and charge differ. Our shift was too large in 13 of the 14 where our defect was charged (mostly O–H), and too small in 15 of the 22 where it was neutral. On 6 shifts between two forms of a guest, mostly in heavily doped or implanted samples, r²SCAN's mean miss was 2.55 eV (89%), with every sign right. Most of that miss is from two shifts in SiO₂ between forms of opposite charge, which it made about 2.5 times too large.", "known_error": "In our tests in r²SCAN, a cell about twice as large moved 35 shifts at 16 charged defects by a mean 0.02 eV (1.5% of their mean size) and at most 0.08, and 12 shifts at 6 neutral ones by a mean 0.04 eV (6%) and at most 0.15, at a deep defect in silicon. A cutoff of 600 eV with harder PAW files for the light elements moved 20 shifts by a mean 0.01 eV (0.7%). Like atoms' core levels in the perfect cells differ by up to 0.04 eV, and mostly by under 0.01, so a shift of under 0.1 eV means little. Searching 61 defects again, with three times the random moves, found a lower state at 7 of their 183 stable charges (4%).", "lines": [{"line": "Ga 2p", "atom": "Ga1", "which": "the defect's own Ga", "neighbours_in_r²SCAN": "5 O at 1.88 to 2.12 Å", "Bader_charge_in_r²SCAN_e": 1.91, "against": "the line of Ga_In(0) in the same crystal", "shift_eV": {"r²SCAN": -0.37, "HSE06": -0.37, "PBEsol": -0.34}, "agreement_between_methods": "The three methods agree on the sign. They span 0.03 eV, or 8% of their mean size.", "parts_in_r²SCAN_eV": {"initial_state": -0.34, "screening": -0.03}, "alignment_and_images_included_in_r²SCAN_eV": -0.45, "reference_sites_in_r²SCAN": [{"neighbours": "6 O at 2.05 Å", "Bader_charge_e": 1.96}]}, {"line": "O 1s", "atom": "O4", "which": "the O whose bonds the defect changes most, or one of several such, which is on or near a site of its own, 1.9 Å from the nearest part of the defect", "neighbours_in_r²SCAN": "1 O at 1.50 Å and 2 In at 2.26 to 2.29 Å", "Bader_charge_in_r²SCAN_e": -0.68, "against": "the line of O in the perfect crystal", "shift_eV": {"r²SCAN": 1.06, "HSE06": 1.11, "PBEsol": 0.99}, "agreement_between_methods": "The three methods agree on the sign. They span 0.12 eV, or 11% of their mean size.", "parts_in_r²SCAN_eV": {"initial_state": 0.86, "screening": 0.2}, "alignment_and_images_included_in_r²SCAN_eV": -0.52, "reference_sites_in_r²SCAN": [{"neighbours": "4 In at 2.13 to 2.23 Å", "Bader_charge_e": -1.29}]}, {"line": "In 3d", "atom": "In17", "which": "the In whose bonds the defect changes most, or one of several such, which is on or near a site of its own, 3.4 Å from the nearest part of the defect", "neighbours_in_r²SCAN": "5 O at 2.05 to 2.22 Å", "Bader_charge_in_r²SCAN_e": 1.89, "against": "the line of In on the same kind of site in the perfect crystal", "shift_eV": {"r²SCAN": -0.22, "HSE06": -0.19, "PBEsol": -0.22}, "shift_from_the_mean_line_of_all_its_sites_eV": {"r²SCAN": -0.2, "HSE06": -0.17, "PBEsol": -0.21}, "agreement_between_methods": "The three methods agree on the sign. They span 0.03 eV, or 14% of their mean size.", "parts_in_r²SCAN_eV": {"initial_state": -0.17, "screening": -0.05}, "alignment_and_images_included_in_r²SCAN_eV": -0.49, "reference_sites_in_r²SCAN": [{"share": 0.25, "neighbours": "6 O at 2.18 Å", "Bader_charge_e": 1.94, "shift_from_the_mean_eV": -0.04}, {"is_this_atom's": true, "share": 0.75, "neighbours": "6 O at 2.13 to 2.23 Å", "Bader_charge_e": 1.94, "shift_from_the_mean_eV": 0.01}]}], "structure_in_r²SCAN": {"shape": "One Ga lies on a 6-fold site of In, with 5 O at 1.88 to 2.12 Å. A 6-fold site of In is empty, 3.50 Å from the Ga. Of the host's other atoms, these have drawn together: O–O from 2.96 to 1.50 Å. Of the host's other atoms, these have drawn apart: In–O from 2.23 to 2.98 Å. The empty site of In is of kind 2 of 2, which has 6 O at 2.13 to 2.23 Å in the perfect crystal. The site of In that holds Ga is of kind 2 of 2, which has 6 O at 2.13 to 2.23 Å in the perfect crystal.", "largest_force_eV_per_Å": 0.03, "triplet_above_the_closed_shell_at_this_structure_and_k_point_eV": 1.81, "nearest_and_most_shifted_atoms": {"columns": "atom, x, y and z (Å from the defect's middle), Bader charge (e), and initial-state shift (eV; Ga 2p, In 3d and O 1s) from its own site in the perfect crystal, or for one of the defect's own atoms from its reference", "rows": ["Ga1 0.101 -1.149 1.316 +1.91 -0.34", "O2 -1.190 -0.521 0.101 -1.27 -0.97", "O3 -0.804 -2.586 2.190 -1.31 -0.18", "O4 1.700 0.710 -0.814 -0.68 +0.86", "O5 1.289 -2.341 0.271 -1.29 -0.02", "O6 1.661 -0.336 2.291 -1.29 -0.04", "O7 1.734 1.703 -1.933 -0.71 +1.00", "O8 -0.944 0.100 2.671 -1.29 -0.47", "O9 -1.402 2.714 -2.647 -1.25 -1.03", "O10 -1.019 -0.310 -3.058 -1.25 -1.31", "O11 -1.026 2.620 0.430 -1.25 -1.34", "In12 -2.302 -1.391 3.418 +1.93 -0.30", "In13 -2.211 1.090 1.149 +1.94 -0.59", "In14 -2.176 -1.318 -1.613 +1.94 -0.56", "In15 -2.250 3.626 -0.972 +1.94 -0.68", "In16 -2.287 1.155 -3.800 +1.95 -0.68", "In17 0.146 3.338 -3.845 +1.89 -0.17"]}, "references": {"Ga_In(0)": "One Ga lies on a 6-fold site of In, with 6 O at 2.05 Å. The site of In that holds Ga is of kind 1 of 2, which has 6 O at 2.18 Å in the perfect crystal."}, "primitive_cell_Å": ["5.0785 5.0785 5.0785", "5.0785 -5.0785 -5.0785", "-5.0785 5.0785 -5.0785"], "supercell_matrix": [[-1, 1, 0], [-1, -1, -2], [-1, -2, -1]], "nearest_image_Å": 14.4}, "run_times": ["r²SCAN relaxation in VASP, with core levels and a triplet's single point, 2 runs (159 to 160 atoms): 1,233 to 2,120 s each on 16 vCPUs (AMD EPYC).", "r²SCAN relaxation of the perfect cell in VASP, with core levels (160 atoms): 517 s on 16 vCPUs (AMD EPYC).", "r²SCAN single point in VASP, and its Bader charges in critic2, 3 runs (159 to 160 atoms): 512 to 1,088 s each on 16 vCPUs (AMD EPYC, Intel Xeon).", "r²SCAN single points without a core hole and with each, in VASP, from a semilocal warm-up, 4 runs (159 to 160 atoms): 1,145 to 5,298 s each on 16 vCPUs (AMD EPYC, Intel Xeon).", "HSE06 single point without a core hole, in VASP, from a semilocal warm-up, 3 runs (159 to 160 atoms): 2,086 to 2,300 s each on 16 vCPUs (AMD EPYC, Intel Xeon).", "HSE06 single point with a core hole, in VASP, from a semilocal warm-up, 7 runs (159 to 160 atoms): 1,771 to 3,367 s each on 16 vCPUs (AMD EPYC, Intel Xeon).", "PBEsol single points without a core hole and with each, in VASP, from a semilocal warm-up, 4 runs (159 to 160 atoms): 456 to 1,590 s each on 16 vCPUs (AMD EPYC, Intel Xeon).", "PBEsol single point without a core hole, in VASP, from a semilocal warm-up (160 atoms): 293 s on 16 vCPUs (Intel Xeon)."]}